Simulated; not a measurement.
{"formula": "LaAgZnAs2", "space_group": "P3m1", "property": "surface energy and band edges", "of": {"face": "(1 0 -1 1)", "terminations": ["Ag, with As at 0.73 Å beneath it as cut", "Zn, with As at 0.68 Å beneath it as cut"]}, "method": {"name": "r²SCAN on a slab", "program": "dft"}, "notes": ["The slab's two sides differ, so its energy and stress are their means, and any pair of numbers is in the order of the terminations.", "The slab is bare and stoichiometric. A learned potential (PET-OMat) chose its cut."], "caution": "Some of these results are doubtful; see the notes after them.", "structure": {"cell": {"a": 4.334, "c": 7.013}, "sites": [["La", "1a", 0, 0, 0], ["Ag", "1b", "1/3", "2/3", 0.3516], ["Zn", "1c", "2/3", "1/3", 0.6082], ["As", "1b", "1/3", "2/3", 0.7359], ["As", "1c", "2/3", "1/3", 0.2401]], "relaxed_in": "r²SCAN", "starting_structure": "a calculated one from the Materials Project", "slab": {"atoms": 35, "thickness_A": 23.2, "surface_cell": {"a": 4.33, "b": 8.24, "gamma": 74.8}}}, "values": {"mean_surface_energy_J_per_m2": null, "ionisation_energy_eV": null, "electron_affinity_eV": null}, "ground_state": {"method": "r²SCAN", "program": "dft", "energy_above_hull_meV_per_atom": 23, "magnetic_order": "none"}, "notes_on_the_results": {"notes": ["As cut, the slab seems to have an electric field inside, from a polar cut or from charge that passes between its sides, and it wasn't relaxed. Another termination of this face needn't have one. Such a field tilts a slab's levels, and makes its energy depend on its thickness. So its figures are unreliable, and none is given as a value.", "The cut breaks 5.8 La–As (3.02 to 3.11 Å), 2.9 Ag–As (2.62 Å) and 2.9 Zn–As (2.66 Å) bonds per nm², besides 5.8 La–Ag (3.51 Å) and 2.9 Ag–Zn (3.08 Å) contacts, for the two new faces together.", "The remaining notes are on the crystal's structure and ground state.", "At its size, the gap in r²SCAN is typically 20 to 40% too narrow, by our tests, and can be under half the real one."], "on_the_method": {"known_error": "None applies, since it gives no value."}}, "run_times": {"this_property": ["The learned potential PET-OMat, first guess at the structure, which DFT may not use (5 atoms): 8 s on 4 vCPUs (AMD EPYC).", "The learned potential PET-OMat, screening and relaxations of candidate slabs, 5 runs (at most 128 atoms): from 31 s (1 face) to 3.2 min (12 faces) on 16 vCPUs (AMD EPYC), summing to 6.6 min.", "r²SCAN single point, 11 runs: from 27 s (30 atoms, 21 k-points, cell with vacuum) to 7.4 min (45 atoms, 65 k-points, cell with vacuum) on 16 vCPUs (Intel Xeon), summing to 20 min.", "r²SCAN single point, 10 runs: from 11 s (5 atoms, 245 k-points) to 2.0 min (5 atoms, 1,820 k-points) on 4 vCPUs (Intel Xeon), summing to 6.7 min.", "r²SCAN relaxation in a fixed cell, 4 runs (cell with vacuum, 5 steps): from 49 s (30 atoms, 12 k-points) to 99 s (40 atoms, 18 k-points) on 16 vCPUs (Intel Xeon), summing to 4.3 min.", "r²SCAN single point with band energies, 2 runs (cell with vacuum): 2.1 min (45 atoms, 16 k-points, bands at 20 k-points) and 3.2 min (40 atoms, 21 k-points, bands at 21 k-points) on 16 vCPUs (Intel Xeon).", "r²SCAN single point with band energies, 2 runs (5 atoms, bands at 1 k-point): 10 s (144 k-points) and 10 s (196 k-points) on 4 vCPUs (Intel Xeon).", "HSE06 single point (5 atoms, 144 k-points): 13 s on 16 vCPUs (AMD EPYC).", "HSE06 single point, 2 runs (30 atoms, cell with vacuum): 98 s (9 k-points) and 4.3 min (8 k-points) on 16 vCPUs (Intel Xeon).", "Together these used 12 vCPU-hours.", "These runs were for 5 cuts of its faces together."]}}